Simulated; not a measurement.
{"formula": "BaCaRhIn2", "space_group": "P4/mmm", "property": "orbital make-up of the electronic states", "method": {"name": "r²SCAN, with Löwdin's projections of the states", "program": "our DFT code", "known_error": "In our tests on 61 crystals, our DFT code and VASP agreed within 0.05 eV on a centre and 1 point on a share nine times in ten, but another choice of orbitals often changes a share by 10 to 60% of itself, and typically moves a centre by 0.1 eV, or by 0.3 for an early metal's d and 0.7 for a metal's p."}, "notes": ["Our DFT code projects the states on free atoms' orbitals, made orthogonal by Löwdin's method, and our own script averages over energy, so counts and shares are approximate.", "A shell's centre is the mean energy of the middle 80% of its filled states, over all its element's atoms, and its marks are the means around their 10% and 90% points. Its count includes its share of the bonds, so a formally empty shell has one too.", "Energies are from the Fermi level, and states are counted down to −12 eV, or −17 for Ba 5p, In 5s and In 5p. A shell may have gaps between its marks, so its centre is a mean and needn't be a level. Weight in a distant band can pull a mark far out, and the centre too.", "Densities of states are of both spins, and are converged to about 5%, except beside narrow peaks and in dips. Those at the Fermi level are averaged over about 0.1 eV, so beside a steep edge they take in its tail.", "The rest of the states lies in shells that aren't named, such as most elements' outer s, or in no orbital, as between the atoms. Most metals' empty p shells aren't projected on, so their neighbours' counts and shares take in part of that weight.", "The empty d shells of Ba and Ca are projected on for the shares, and not for the counts.", "The d shells of Ba and Ca are wide enough to take in part of the neighbours' states, so their weight at the Fermi level can be too high.", "These states are calculated without spin–orbit coupling, which would split Ba 5p and In 5p."], "values": {"filled_shells": {"Ba 5p": {"electrons_per_atom": 5.9, "centre_eV": -14.36, "lower_mark_eV": -14.6, "upper_mark_eV": -14.3}, "Rh 4d": {"electrons_per_atom": 8.6, "centre_eV": -2.45, "lower_mark_eV": -3.2, "upper_mark_eV": -1.4}, "In 5s": {"electrons_per_atom": 1.4, "centre_eV": -5.5, "lower_mark_eV": -6.8, "upper_mark_eV": -3.4}, "In 5p": {"electrons_per_atom": 2.5, "centre_eV": -1.84, "lower_mark_eV": -4.5, "upper_mark_eV": -0.3}}, "states_at_the_fermi_level_per_eV_per_atom": 0.65, "mean_states_per_eV_per_atom_in_ranges_from_the_fermi_level": {"−1.5 to 0 eV": 0.54, "−0.3 to 0 eV": 0.63, "0 to 0.3 eV": 0.58, "0 to 1.5 eV": 0.51}, "shares_at_the_fermi_level_percent": {"Ba 5d": 42, "In 5p": 30, "Rh 4d": 16, "Ca 3d": 5, "In 5s": 1, "the rest": 6}, "states_at_the_fermi_level_per_eV_per_atom_of_its_element": {"Ba 5d": 1.37, "Ca 3d": 0.16, "Rh 4d": 0.52, "In 5s": 0.024, "In 5p": 0.48}}, "structure": {"cell": {"a": 5.272, "c": 5.292}, "sites": [["Ba", "1a", 0, 0, 0], ["Ca", "1c", 0.5, 0.5, 0], ["Rh", "1d", 0.5, 0.5, 0.5], ["In", "2e", 0, 0.5, 0.5]], "relaxed_in": "r²SCAN", "starting_structure": "a calculated one from the Alexandria database"}, "ground_state": {"method": "r²SCAN", "program": "our DFT code", "energy_above_hull_meV_per_atom": 77, "magnetic_order": "none"}, "notes_on_the_results": {"notes": ["Within 1.5 eV of the Fermi level the density of states, per eV and atom and averaged over about 0.1 eV, is highest (0.90) at the upper end of that range. Within 1.5 eV of the Fermi level it is lowest (0.36) at +0.35 eV."]}, "run_times": {"this_property": ["Our DFT code, r²SCAN single point with density of states, 2 runs (5 atoms, 7×7×7 k-mesh, 13×13×13 k-mesh for the density of states): 28 to 31 s each on 4 vCPUs (AMD EPYC).", "Of these, the runs added for the analysis of the shells (methods run: r²SCAN) used 2.1 vCPU-minutes.", "Of these, the runs added for the analysis of the Fermi level (methods run: r²SCAN) used 1.9 vCPU-minutes.", "A calculation may also rest on runs that weren't added for it."]}}